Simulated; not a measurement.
{"formula": "In2Ga4Al", "space_group": "Cmmm", "property": "optical response and colour of a metal", "method": {"name": "r²SCAN", "program": "dft", "known_error": "In our tests on 21 metals, its reflectance near 633 nm missed the measured one by 4 percentage points in the median, but by 19 to 28 in copper, TiN and AuAl₂, and in an earlier test by 38 in VN."}, "notes": ["The spectrum is that of independent particles, without local fields or spin–orbit coupling. The free electrons' damping isn't calculated, but taken as 0.1 eV. The transitions between bands are smeared by 0.1 eV, and their lifetimes, which would smooth peaks and dips, are left out.", "A reflectance is a flat surface's at normal incidence, and the colour is that of its mirror reflection in daylight. They and ε are means over polarisations. The film is free-standing and has that mean ε, and the sunlight is AM1.5G. The sphere is far smaller than the wavelength, and a value for a range is a mean over photon energy.", "The lowest plasmon is taken as the first energy at which ε₁ rises through zero with an ε₂ under 2, or under 5 if that zero is sharp. The strongest peak of energy loss can lie far higher. Over 8 eV ε₁ often grazes zero, so the plasmon can be many eV wide, and another zero could have counted. Its energy hasn't been tested against measurement."], "structure": {"cell": {"a": 3.088, "b": 30.169, "c": 3.022}, "sites": [["In", "4i", 0, 0.2021, 0], ["Ga", "4i", 0, 0.0602, 0], ["Ga", "4j", 0, 0.3758, 0.5], ["Al", "2c", 0.5, 0, 0.5]], "relaxed_in": "r²SCAN", "starting_structure": "a calculated one from the Alexandria database"}, "values": {"unscreened_plasma_energy_of_free_electrons_eV": 9.55, "least_unscreened_plasma_energy_over_polarisations_eV": 8.57, "polarisation_of_plasmon_and_onset": "along a", "lowest_plasmon_eV": 12.84, "interband_onset_eV": null, "reflectance_percent": {"450 nm": 92, "550 nm": 92, "633 nm": 93, "650 nm": 93}, "permittivity_at_633_nm": {"ε1": -55, "ε2": 17}, "interband_ε2": {"0.5 eV": 257, "0.75 eV": 120, "1 eV": 88, "1.25 eV": 64, "1.5 eV": 41, "2 eV": 14, "3 eV": 4.9, "5 eV": 0.9}, "plasmonic_quality_−ε1/ε2_at_633_nm": 3.3, "colour_CIELAB": {"L*": 97, "a*": 0, "b*": 0, "C*": 0}, "sunlight_absorbed_by_an_opaque_piece_percent": 8, "daylight_through_a_10_nm_film_percent": 10, "width_of_hyperbolic_range_eV": 0.0, "absorption_of_a_small_sphere_in_water_um2_per_um3": {"400 to 700 nm": 2.3, "700 to 1350 nm": 0.65}, "mean_interband_ε2_from_800_to_2500_nm": 99}, "ground_state": {"method": "r²SCAN", "program": "dft", "energy_above_hull_meV_per_atom": 109, "magnetic_order": "none"}, "notes_on_the_results": {"notes": ["The free electrons' plasma energy is 9.55 eV (10.3 along a, 8.6 along b and 9.7 along c). The plasmon is given for light polarised along a, where the crystal conducts best. With the transitions between bands, the lowest plasmon lies at 12.84 eV, where that polarisation's ε₁ rises through zero and ε₂, with the free electrons' part, is 0.06.", "For light polarised along a, the ε₂ of the transitions between bands is already over 1 at 0.3 eV, the lowest energy that is looked at, so no onset is given. But it falls under 1 higher up. Counting only energies below 5 eV, it stays there longest from 4.64 eV, and that stretch lasts up to 19 eV, as far as is looked. A clear window, in which it stays under 1 just above the plasmon, is looked for only where the plasmon lies under 5 eV.", "At 633 nm, depending on the polarisation, it reflects 93% along a, 91% along b and 93% along c, a contrast of 2 points.", "The absorption of a small sphere of it in water has no strong, clear peak between 0.5 and 5 eV, but rises to 28 μm² per μm³ by 5 eV. The sphere's plasmon needs ε₁ near −3.5 and a small ε₂."]}, "run_times": {"this_property": ["r²SCAN single point with independent-particle optics (7 atoms, 400 k-points, 200-point k-mesh for the optics, 85 bands, k·p interpolation between the k-points): 93 s on 4 vCPUs (AMD EPYC)."]}}